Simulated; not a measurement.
{"formula": "C3H9NO3S", "space_group": "P2_12_12_1", "property": "band gap", "method": {"name": "HSE06, without phonons or spin–orbit coupling, but for the values that name the coupling", "program": "dft", "known_error": "In our tests on crystals of molecules or rare-gas atoms, HSE06's gap was 2 to 4.6 eV narrower than our G₀W₀'s and 3.8 narrower than one measured band gap, though 0.3 above one edge of absorption."}, "notes": ["HSE06's band edges were sought on its k-mesh, at points where the ground state's bands lie at or near their edges, and where its own levels pointed to a narrower gap. So a place that symmetry doesn't fix is usually taken from those bands, and is only rough.", "Coordinates of k are in the reciprocal axes of the conventional cell."], "values": {"band_gap_eV": 7.63, "gap_type": "direct", "valence_top_at": "near k = (0, 0.25, 0)", "conduction_bottom_at": "near k = (0, 0.25, 0)", "least_direct_gap_eV": 7.63, "band_gap_with_spin_orbit_eV": 7.63}, "structure": {"cell": {"a": 5.338, "b": 8.867, "c": 11.828}, "sites": [["C", "4a", 0.1821, 0.1436, 0.0979], ["C", "4a", 0.1889, 0.8678, 0.0609], ["C", "4a", 0.2082, 0.7363, 0.6741], ["H", "4a", -0.0174, 0.13, 0.1132], ["H", "4a", -0.0073, 0.8612, 0.0847], ["H", "4a", 0.0067, 0.7215, 0.6619], ["H", "4a", 0.011, 0.9964, 0.6005], ["H", "4a", 0.2149, 0.0254, 0.7083], ["H", "4a", 0.2035, 0.8896, 0.9706], ["H", "4a", 0.2149, 0.1677, 0.0088], ["H", "4a", 0.2146, 0.2354, 0.585], ["H", "4a", 0.2431, 0.7631, 0.763], ["O", "4a", 0.1206, 0.9219, 0.3323], ["O", "4a", 0.2022, 0.4784, 0.0294], ["O", "4a", 0.2335, 0.4538, 0.728], ["N", "4a", 0.1967, 0.0041, 0.6226], ["S", "4a", 0.1497, 0.4427, 0.148]], "relaxed_in": "r²SCAN+rVV10", "starting_structure": "a measured one from the Crystallography Open Database"}, "ground_state": {"method": "r²SCAN+rVV10", "program": "dft", "energy_above_hull_meV_per_atom": 128, "band_gap_eV": 6.37, "magnetic_order": "none"}, "notes_on_the_results": {"notes": ["The valence bands are as high at Γ, to within 0.01 eV.", "Spin–orbit coupling doesn't change the gap in r²SCAN on this structure, and so is taken not to change HSE06's.", "The remaining notes are on the crystal's structure and ground state.", "Its volume ends 6% smaller than in the measured structure from which it began. The calculation leaves out thermal and zero-point expansion."]}, "run_times": {"this_property": ["HSE06 single point with band energies (68 atoms, 18 k-points, bands at 8 k-points): 24 s on 32 vCPUs (AMD EPYC).", "r²SCAN single point, 2 runs (68 atoms): 17 s (90 k-points) and 20 s (24 k-points) on 16 vCPUs (Intel Xeon).", "r²SCAN single point with band energies, 2 runs (68 atoms, 24 k-points): 19 s (bands at 43 k-points) and 25 s (bands at 19 k-points) on 16 vCPUs.", "r²SCAN+SOC single point with band energies (68 atoms, 24 k-points, with a search for the band edges over many further k-points): 3.3 min on 16 vCPUs (Intel Xeon).", "Together these used 87 vCPU-minutes.", "Of these, the runs added for a study of the band edges with spin–orbit coupling (methods run: r²SCAN, r²SCAN+SOC) used 74 vCPU-minutes.", "A calculation may also rest on runs that weren't added for it."]}}